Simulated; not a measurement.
{"formula": "Bi4O4Se3", "space_group": "Amm2", "property": "Pockels effect", "method": {"name": "r²SCAN perturbation theory for χ⁽²⁾, the Raman tensors, the Born charges and the vibrations at Γ, in a clamped cell at 0 K and at low optical frequency", "program": "The DFT code, with our own scripts for combining those by Veithen, Gonze and Ghosez's formula", "known_error": "In our tests of χ⁽²⁾, from which the electrons' part follows, on CdTe, ZnGeP₂, GaAs and ZnO, whose gaps in r²SCAN are under 1.5 eV, the largest entries were 1.2, 1.2, 1.35 and 3.2 times those measured with infrared light (ZnO's by Zu et al., arXiv:2304.14532), and a smaller entry was far rougher."}, "notes": ["The electrons' response keeps r²SCAN's own gap, which is about 1.0 eV on its k-mesh, though a mesh can miss the band edges. The electrons' part of r doesn't rest on the vibrations, and is given for its own best directions.", "If spin–orbit coupling, which this response leaves out, makes the real gap narrower than r²SCAN's is without it, the electrons' response is probably larger, and if it closes or inverts the gap these values don't hold.", "Where a cation has a lone pair, as Pb, Bi and Sn can, r²SCAN can greatly overstate the polar distortion, as it did in PbTiO₃ and Sn₂P₂S₆.", "The tests that give the known error had no compound of Bi.", "The remaining notes are on the crystal's structure and ground state.", "The ground state's two gaps alone don't show whether spin–orbit coupling has inverted the bands.", "Without spin–orbit coupling, the gap in r²SCAN of a compound of Pb, Bi or Po can be far wider than the real one, as it is in PbTe and Bi₂Te₃.", "With spin–orbit coupling a gap in r²SCAN is usually too narrow, unless the bands are inverted, so it needn't be nearer the real one than the gap without."], "caution": "Some of these results are doubtful; see the notes after them.", "structure": {"cell": {"a": 8.379, "b": 3.923, "c": 13.282}, "sites": [["Bi", "2a", 0, 0, 0], ["Bi", "2b", 0.5, 0, 0.0165], ["Bi", "4c", 0.2324, 0, 0.6879], ["O", "2a", 0, 0, 0.5824], ["O", "2b", 0.5, 0, 0.612], ["O", "4c", 0.2402, 0, 0.0848], ["Se", "2a", 0, 0, 0.2969], ["Se", "4c", 0.3542, 0, 0.3516]], "relaxed_in": "r²SCAN", "starting_structure": "a calculated one, made by putting other elements into a structure from the Materials Project or the Crystallography Open Database and relaxing it with the learned potential PET-OMat"}, "values": {"largest_r_pm_per_V": null, "largest_n3r_pm_per_V": null, "largest_n3r_over_the_permittivity_along_the_field_pm_per_V": null, "largest_electrons_part_pm_per_V": 1.81, "refractive_indices_for_light_polarised": {"along a": 3.73, "along b": 3.256, "along c": 2.953}}, "ground_state": {"method": "r²SCAN", "program": "dft", "energy_above_hull_meV_per_atom": 49, "magnetic_order": "none"}, "notes_on_the_results": {"notes": ["No r is given. A vibration at Γ is imaginary, at 24i cm⁻¹, so in r²SCAN the crystal would distort, unless zero-point motion or heat holds it. The ions' response is given only at a minimum. That vibration's kinetic energy is 56% Bi and 40% Se. Moving the atoms along the vibration at 24i cm⁻¹ would lower the space group to Cm."]}, "run_times": {"this_property": ["r²SCAN DFPT Raman tensors and χ⁽²⁾ with their ground state (11 atoms, 108 k-points, 605-point k-mesh for the density and further k-points of its own for the field's response): 13 min on 16 vCPUs (AMD EPYC).", "r²SCAN DFPT Γ-point phonons, permittivity and Born charges with their ground state (11 atoms, 120 k-points, further k-points of its own for the field's response): 79 s on 16 vCPUs (AMD EPYC).", "r²SCAN DFPT Γ-point phonons with their ground state (11 atoms, 432 k-points): 2.1 min on 16 vCPUs (AMD EPYC).", "Together these used 4.3 vCPU-hours."]}}